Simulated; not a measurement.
{"formula": "Fe3Al", "space_group": "P6_3/mmc", "property": "plasma frequency and Fermi velocity", "method": {"name": "r²SCAN", "program": "The DFT code and BoltzTraP2 26.3.1", "known_error": "In our tests on 28 metals, its plasma frequencies missed the measured ones by 13% in the median and were mostly too high, most of all in the magnets Fe and FeSn, at 1.7 and 2.6 times the measured."}, "notes": ["BoltzTraP2 interpolated the bands from 444 irreducible k-points. The sums over the Fermi surface are at 300 K, without spin–orbit coupling. The plasma frequency is Drude's, unscreened. All electrons are taken to have one mean free path λ, which isn't calculated. Correlations that make electrons heavier are left out.", "These are the figures of the magnetic order that is given, and can change much with that order.", "The remaining notes are on the crystal's structure and ground state.", "r²SCAN puts the magnetic metals Cr, Fe and Co too low in energy beside many of their compounds, so one that has been made can seem unstable, most of all where that element is among its competing phases.", "r²SCAN can give a metal moments that are too large, or that the real one lacks, and can choose the wrong order."], "caution": "The crystal's structure or ground state is in some doubt; see the notes after the results.", "structure": {"cell": {"a": 5.172, "c": 4.23}, "sites": [["Fe", "6h", 0.841, 0.682, 0.25], ["Al", "2c", "1/3", "2/3", 0.25]], "relaxed_in": "r²SCAN", "starting_structure": "a calculated one from the Open Quantum Materials Database"}, "values": {"plasma_frequency_eV": 4.71, "rms_fermi_velocity_1e5_m_per_s": 4.91, "resistivity_times_mean_free_path_1e-16_ohm_m2": 13.9, "lowest_plasma_frequency_eV": 3.86, "highest_plasma_frequency_eV": 6.07, "resistivity_times_mean_free_path_along_best_axis_1e-16_ohm_m2": 9.55, "resistivity_times_mean_free_path_along_worst_axis_1e-16_ohm_m2": 18.0, "spin_polarisation_of_current_percent": 72}, "ground_state": {"method": "r²SCAN", "program": "dft", "energy_above_hull_meV_per_atom": 50, "magnetic_order": "ferromagnetic"}, "notes_on_the_results": {"notes": ["The plasma frequency is 3.86 eV in the ab plane and 6.07 along c, with a root mean square of 4.71.", "The resistivity times λ is 18.0 × 10⁻¹⁶ Ω m² in the ab plane and 9.55 along c, with a harmonic mean of 13.9.", "The mean plasma frequency is 4.37 eV for the majority spin and 1.76 eV for the minority spin, which add in squares. In these sums the two spins have 0.18 and 0.25 states per eV and atom, with root-mean-square velocities of 7.07 and 2.40 × 10⁵ m/s. With one relaxation time, the current's spin polarisation is 72%, in favour of the majority spin.", "The remaining notes are on the crystal's structure and ground state.", "The crystal lies 50 meV per atom above another structure of this formula, one from our own calculations in space group R-3m."]}, "run_times": {"this_property": ["r²SCAN single point with band energies, 5 runs (8 atoms, 1,200 k-points, spin-polarised): from 9 s (bands at 189 k-points) to 39 s (bands at 320 k-points) on 16 vCPUs, summing to 96 s.", "BoltzTraP2, band interpolation and Boltzmann transport, 3 runs (8 atoms): from 24 s (12 bands, 72 irreducible k-points) to 31 s (14 bands, 444 irreducible k-points) on 4 vCPUs (AMD EPYC), summing to 82 s.", "Together these used 31 vCPU-minutes."]}}